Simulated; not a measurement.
{"formula": "CsCe2US8", "space_group": "P-1", "property": "electric field gradients and quadrupole couplings", "method": {"name": "r²SCAN+rVV10", "program": "dft", "known_error": "In our tests on 74 crystals, none a known magnet or with a U, 83 quadrupole couplings lay typically 10% from the measured ones, but small ones can be far off, and in four salts with nearly degenerate d orbitals Fe's Mössbauer splittings were mostly 1.6 to 3 times too large."}, "notes": ["The gradients are for atoms at rest. Vzz is the tensor's principal value of largest size. A coupling is the size of eQVzz/h, for the isotope's tabulated quadrupole moment Q (Stone, IAEA, INDC(NDS)-0833, 2021). A site's number counts its element's sites in the structure's order.", "Spin–orbit coupling is left out, which can move the gradients at and beside Ce and U. In our tests it moved some heavy elements' by next to nothing, and Bi's in Bi₂Se₃ by over half.", "The gradients are those of the magnetic state, whose order, uneven filling of the orbitals or slight distortion can give a site a gradient or an asymmetry that the structure's symmetry forbids. Where it makes a site's atoms differ, the largest is given. An NQR line leaves out the hyperfine field of that order, which would split it.", "The remaining notes are on the crystal's structure and ground state.", "r²SCAN leaves the 4f electron of trivalent Ce at the Fermi level, which can make an insulator a metal. A partly filled 4f shell has several states in r²SCAN, and a calculation can end in one that is up to 0.1 eV per atom above the lowest.", "A partly filled 5f shell has several states in r²SCAN, and a calculation can end in one that is up to 0.1 eV per atom above the lowest, with another gap and another ranking of the magnetic orders.", "The ground state's moments on uranium are the spins alone, without the orbital moments that spin–orbit coupling brings. The real moments on uranium, and their order, may be quite different, or they may vanish.", "r²SCAN puts the filled 5f levels of uranium too high and the empty ones too low, so the real gap may be much wider than r²SCAN's.", "The ground state's two gaps alone don't show whether spin–orbit coupling has inverted the bands.", "With spin–orbit coupling a gap in r²SCAN+rVV10 is usually too narrow, unless the bands are inverted, so it needn't be nearer the real one than the gap without.", "r²SCAN+rVV10 can choose the wrong magnetic order, or give one to a crystal that really has none."], "caution": "Some of these results are doubtful; see the notes after them.", "values": {"sites": {"Cs": {"Vzz_1e21_V_per_m2": -5.2, "asymmetry": 0.32, "isotope": "133Cs", "quadrupole_coupling_size_MHz": 0.431, "highest_NQR_line_MHz": 0.091}, "Ce": {"Vzz_1e21_V_per_m2": null}, "U": {"Vzz_1e21_V_per_m2": null}, "S1": {"Vzz_1e21_V_per_m2": -1.69, "asymmetry": 0.08, "Vzz_axis": "at 14° to its shortest bond (to U)", "isotope": "33S", "quadrupole_coupling_size_MHz": 2.83, "highest_NQR_line_MHz": 1.42}, "S2": {"Vzz_1e21_V_per_m2": 1.16, "asymmetry": 0.76, "Vzz_axis": "towards a neighbouring Ce", "isotope": "33S", "quadrupole_coupling_size_MHz": 1.94, "highest_NQR_line_MHz": 1.06}, "S3": {"Vzz_1e21_V_per_m2": -0.91, "asymmetry": 0.67, "Vzz_axis": "towards a neighbouring U", "isotope": "33S", "quadrupole_coupling_size_MHz": 1.53, "highest_NQR_line_MHz": 0.822}, "S4": {"Vzz_1e21_V_per_m2": 23.7, "asymmetry": 0.33, "Vzz_axis": "towards a neighbouring S", "isotope": "33S", "quadrupole_coupling_size_MHz": 39.8, "highest_NQR_line_MHz": 20.3}}}, "structure": {"cell": {"a": 6.373, "b": 6.917, "c": 8.44, "alpha": 87.77, "beta": 69.87, "gamma": 78.2}, "sites": [["Cs", "1a", 0, 0, 0], ["Ce", "2i", 0.3347, 0.4368, 0.3304], ["U", "1b", 0, 0, 0.5], ["S", "2i", 0.0721, 0.2988, 0.6368], ["S", "2i", 0.303, 0.7206, 0.5724], ["S", "2i", 0.3278, 0.0718, 0.2422], ["S", "2i", 0.3467, 0.5097, 0.9806]], "relaxed_in": "r²SCAN+rVV10", "starting_structure": "a calculated one from the Alexandria database"}, "ground_state": {"method": "r²SCAN+rVV10", "program": "dft", "energy_above_hull_meV_per_atom": 121, "magnetic_order": "antiferromagnetic", "kind_of_order_is_decided_in_this_method": false}, "notes_on_the_results": {"notes": ["In 10²¹ V/m², Vzz comes out as +6.51 (asymmetry 0.95) at Ce and +28.3 (asymmetry 0.48) at U. That isn't given as a value, since the f shell may be partly filled, and this calculation can't be relied on for which of its orbitals are filled.", "By Löwdin's projections, S1's p orbital along the axis of Vzz holds 1.50 electrons, and the two across it 1.48 each on average; S2's p orbital along the axis of Vzz holds 1.49 electrons, and the two across it 1.51 each on average; S4's p orbital along the axis of Vzz holds 1.04 electrons, and the two across it 1.63 each on average. These counts move charge from anions to cations, so they compare only between sites with like neighbours, and to about 0.03 electron. In our tests such counts followed large changes of a gradient, but not always those of about 10%.", "Where the asymmetry is near 1, Vzz's sign and axis say little.", "The remaining notes are on the crystal's structure and ground state.", "The magnetic order is undecided, since the lowest states are too close to rank with confidence.", "Its Ce comes out tetravalent, with no moment, which is doubtful in a compound without N, O, F or Cl: in our tests Ce was trivalent in all 30 such compounds that had a gap and a measured structure, though most of their formulas ask for that. So the real crystal, if it exists, may have moments on Ce, and then a narrower gap or none, whatever the method's usual error."]}, "run_times": {"this_property": ["r²SCAN+rVV10 single point with electric field gradients (24 atoms, 72 k-points, spin-polarised): 11 min on 16 vCPUs (Intel Xeon).", "r²SCAN+rVV10 single point (24 atoms, 72 k-points, spin-polarised): 9.6 min on 16 vCPUs (Intel Xeon).", "Together these used 5.4 vCPU-hours."]}}